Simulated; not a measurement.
{"material": "amorphous Al₁O₀.₃₃N₀.₇₈ on monolayer MoSe₂", "family": "amorphous insulators on monolayer channels", "design": {"channel": "MoSe2", "host": "Al", "guest": null, "share": 0.1, "nitrogen": 0.7}, "what": "band alignment of amorphous Al₁O₀.₃₃N₀.₇₈ and monolayer MoSe₂, as the mean of 13 stacks", "method": "A stack is periodic, with one perfect trigonal prismatic sheet of 12 formula units between the two faces of a film of the insulator. The film was melted and quenched alone by the learned potential PET-MAD, with every mass set to 25 u, and four hydrogens on each face, which extra anions balance (two H₂O in an oxide). Restraints kept it within 21 Å, the anions apart, and each hydrogen on an anion near its face. That potential, with D3's dispersion, laid the sheet on the film and set the stack's height. Then r²SCAN+rVV10 relaxed its atoms for up to about eight steps at Γ, and r²SCAN at one other k-point lined up the sheet and the film's middle by the potentials at their atoms. The insulator's edges are medians over 6 cells of the glass alone, which PET-MAD quenched and r²SCAN relaxed. They are from PBE0 with 1/ε∞ of exact exchange, in one snapshot of PET-MAD's zero-point and 300 K vibrations. The sheet is cut from the 2H crystal, as r²SCAN+rVV10 relaxes that. Its edges are the free sheet's in HSE06, each moved as spin–orbit coupling moves r²SCAN's. The code is our DFT code, but for the crystal, the spin–orbit shifts and the glass's ε∞, which are VASP's. VASP is version 6.6.1, in our patched build r9 for the channel, and our patched build r10 for the permittivity. Stacks and cells of the glass are tested by their structures, with limits of our own, and those that fail are left out of the means. A stack fails if its film flew apart in the melt, if its film is polarised, if it holds a molecule of N₂, or if it partly crystallised. A cell of the glass fails for either of the last two reasons, and also counts as partly crystallised if neighbouring cations' bond-order vectors q₆ overlap by over 0.5 on average. One with a bond between two anions is also run in r²SCAN on 2×2×2 k-points, and fails unless it has a gap of at least 0.5 eV there. Any that fail several tests are counted under only one. The method's own check against measurements was made without these tests. A film counts as polarised if its ions' formal charges, such as −2 for O, add up to a dipole of over 15 e Å, or if its potential varies by over 1 eV with depth. That potential is r²SCAN's at the atoms, less the bulk glass's, averaged over each of six layers 3 Å deep, and without the part that the two surfaces share in the median of this design's films. PET-MAD gives forces in two ways, as the gradient of its energy and by a quicker direct prediction, which needn't agree with it. The glass alone was quenched with the gradient. The stacks, and the glasses in the method's own check against measurements, were quenched with the direct forces. The optical permittivity is from r²SCAN in VASP.", "check_against_measurements": {"summary": "This method failed its check, against 20 barriers for holes by photoemission on MoS₂ and WS₂ of one or more layers. A change of insulator was 1.31 eV off (root mean square), where 0.5 was allowed and predicting no change gives 1.28. The values were 1.0 eV off, and the worst, one each of TiO₂ and ZnO, 2.5 eV. Three changes of channel on silica were 0.95 eV off, against 0.57. Six conduction edges by internal photoemission were from 0.4 eV too low to 1.4 eV too high. These figures are from before hydrogen was tethered to the anions in the melt. The channel's gap, which the barrier for electrons subtracts, is unchecked, as are the density, the permittivity and the bonds.", "properties": {}}, "caveats": ["A stack has a gap if r²SCAN gives it over 0.3 eV at its one k-point. The others are averaged in, and the mean is unsound if they are the majority.", "By our own rule, a cell is partly crystallised if its cations' strongest Bragg peak is over half a perfect crystal's. Glassy ones have 0.15 to 0.4 of it, and some lie between.", "The hybrid's gaps of these glasses can miss those of real films by about 2 eV either way. Silica's is 9.9 eV against a measured 8.9 (Afanas'ev and Stesmans, 2000).", "The quick quench leaves defects in some films, such as molecules of water, or silicon with under four anions."], "caution": "Some of these results are doubtful; see the notes after them.", "percent_of_stacks_with_a_gap": 92.308, "channel_gap_ev": 1.799, "values": {"electron_barrier_ev": 1.294, "hole_barrier_ev": 1.153, "insulator_gap_ev": 4.246, "density_g_cm3": 3.034, "optical_permittivity": 3.93}, "standard_errors_of_sampling": {"electron_barrier_ev": 0.14, "hole_barrier_ev": 0.127, "insulator_gap_ev": 0.084, "density_g_cm3": 0.021, "optical_permittivity": 0.024}, "standard_deviation_between_stacks_ev": 0.45, "with_the_glass_edges_from": {"r2scan": {"electron_barrier_ev": 0.979, "hole_barrier_ev": 0.034}, "hse06": {"electron_barrier_ev": 1.075, "hole_barrier_ev": 0.71}, "dielectric_dependent_pbe0_at_rest": {"electron_barrier_ev": 1.427, "hole_barrier_ev": 1.126}}, "tests_of_the_structures": {"stacks": {"calculated": 16, "passed": 13, "polarised": 3}, "cells_of_the_glass": {"calculated": 6, "passed": 6}}, "estimate_for_four_sheets": {"how": "No such stack was calculated. Four free sheets' edges are placed by the potentials at their outermost sheet's atoms, in the monolayer's line-up. They are from a 6×6 k-mesh, which can widen the gap by about 0.1 eV.", "electron_barrier_ev": 1.333, "hole_barrier_ev": 1.374, "channel_gap_ev": 1.539}, "definitions": "The barrier for holes is the channel's valence edge less the insulator's, and that for electrons is the insulator's conduction edge less the channel's. By our own rule, the glass's valence edge passes over one filled level for every 20 anions, which in oxides usually puts it 0.2 to 0.7 eV under the highest, and with nitrogen can put it further. Its conduction edge passes over up to as many empty levels that are spread over fewer than ten atoms.", "notes_on_the_results": {"caveats": ["The barriers rest on the dipoles of the film's faces, which the potential and the assumed amount of hydrogen set, and the standard errors leave that out. The potential feels no long-range field, and nothing keeps a film unpolarised. So a stack's barriers are for the film's middle, between faces whose own can differ by up to 1 eV in the stacks that count. An insulator that is grown on a sheet may meet it quite differently, and its screening of the sheet's gap isn't included."]}, "run_times": ["r²SCAN and HSE06 on the channel in our DFT code, 2 runs (3 to 12 atoms): 10 to 58 s each on 16 vCPUs (AMD EPYC).", "melt and quench of the film with PET-MAD, 16 runs (176 atoms): 951 to 3,625 s each on 4 vCPUs (AMD EPYC, Intel Xeon).", "relaxation of the sheet on the film with PET-MAD and D3, 16 runs (212 atoms): 435 to 797 s each on 4 vCPUs (AMD EPYC).", "r²SCAN+rVV10 relaxation of the stack in our DFT code, 16 runs (212 atoms): 73 to 247 s each on 16 vCPUs (AMD EPYC, Intel Xeon).", "melt, quench and vibrations of the glass with PET-MAD, on its energy's gradient, 6 runs (135 atoms): 4,483 to 4,625 s each on 4 vCPUs (AMD EPYC).", "r²SCAN relaxation of the glass in our DFT code, 6 runs (135 atoms): 66 to 176 s each on 16 vCPUs (AMD EPYC).", "levels of the glass in our DFT code, once with HSE06 and twice with dielectric-dependent PBE0, 6 runs (135 atoms): 134 to 224 s each on 16 vCPUs (AMD EPYC, Intel Xeon)."]}